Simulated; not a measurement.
{"formula": "CuFeCr4S8", "space_group": "F-43m", "property": "band gap", "method": {"name": "HSE06, without phonons or spin–orbit coupling", "program": "dft", "known_error": "In our tests on 44 magnetic insulators of 3d metals, HSE06 missed the measured gap, mostly an edge of absorption, by 0.7 eV on average, and was usually too wide."}, "notes": ["The least direct gap is taken within one spin.", "HSE06 can open a false gap in a magnetic chalcogenide, pnictide or intermetallic compound of V, Cr, Fe, Co or Ni that is really a metal, or make a real gap far too wide: in one of our tests three times the measured one.", "The remaining notes are on the crystal's structure and ground state.", "r²SCAN's large moments can open a gap in a chalcogenide or pnictide of Fe, Co or Ni that is really a metal, as FeSe is, though a real gap may also be over twice as wide.", "r²SCAN can choose the wrong magnetic order, or give one to a crystal that really has none."], "values": {"band_gap_eV": 1.05, "gap_type": "between opposite spins", "valence_top_at": "Γ", "conduction_bottom_at": "X", "least_direct_gap_eV": 1.48, "least_direct_gap_at": "X"}, "structure": {"cell": {"a": 9.907}, "sites": [["Cu", "4a", 0, 0, 0], ["Fe", "4c", 0.25, 0.25, 0.25], ["Cr", "16e", 0.6272, 0.6272, 0.6272], ["S", "16e", 0.3826, 0.3826, 0.3826], ["S", "16e", 0.8669, 0.8669, 0.8669]], "relaxed_in": "r²SCAN", "starting_structure": "a measured one from the Crystallography Open Database"}, "ground_state": {"method": "r²SCAN", "program": "dft", "energy_above_hull_meV_per_atom": 0, "band_gap_eV": 0.28, "magnetic_order": "ferrimagnetic"}, "notes_on_the_results": {"notes": ["The valence top is in the minority spin, and the conduction bottom in the other."]}, "run_times": {"this_property": ["HSE06 single point with band energies (14 atoms, 3×3×3 k-mesh, bands at 1 k-point, spin-polarised): 42 s on 16 vCPUs (AMD EPYC)."]}}